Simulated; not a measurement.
{"property": "capture of carriers at a defect's level", "host": "monoclinic HfO₂", "formula": "HfO2", "space_group": "P2_1/c", "defect": "La on a site of Hf next to Nb on a site of Hf", "symbol": "La_Hf–Nb_Hf", "level": "(0/-1)", "series": ["Capture at the levels of La_Hf–Nb_Hf in monoclinic HfO₂", "Capture at the (0/-1) level of La_Hf in monoclinic HfO₂, alone and with a neighbouring defect", "Capture at the (0/-1) level of Nb_Hf in monoclinic HfO₂, alone and with a neighbouring defect"], "method": "Every value is calculated by DFT, and not measured, in our plane-wave PAW DFT code. Each is under its method's name: the screened hybrid HSE06; DD-r²SCAN, which is r²SCAN with a share of 1/ε∞ = 0.22 of unscreened exact exchange; the middle-range hybrid HISS; or plain r²SCAN, whose gap is too narrow. The cell has 144 sites, on r²SCAN's lattice, with one mean-value k-point and smooth cutoffs centred on 510 eV (HSE06 and HISS) and 540 eV (DD-r²SCAN and r²SCAN). Each charge's start came from a search of many sites, shapes and spins in r²SCAN and HSE06, on an earlier build. HSE06 relaxed those starts. To find two states that a downhill path joins, one charge's structure is then given the other charge and relaxed. Each method relaxed both states at those spins, and followed each along the line through the minima, with closed shells kept unpolarised. Lower electronic states were searched for at both minima's structures, and not at the other points. The points take a looser SCF tolerance than the default, which moved a test's energy by under 0.2 meV. Where the carrier leaves its orbital on the defect, the difference of the two curves is extended as a straight line. Levels have Kumagai and Oba's correction (Phys. Rev. B 89, 195205), and count from that method's own band edges. The ions beyond the cell are added, as a second vibration that a point charge displaces, to the relaxation energies, Huang–Rhys factors, light, barriers and cross-sections. Cross-sections follow Alkauskas, Yan and Van de Walle (Phys. Rev. B 90, 075202), on each method's anharmonic curves. All take HSE06's electron–phonon coupling with the bands within 26 meV of the edge, uncorrected for the cell's charge, and a point charge's Sommerfeld factor at HSE06's harmonic mean mass. That analysis is by our own code. There is no spin–orbit coupling, dispersion term, vibrational entropy or narrowing of the gap by vibrations.", "lab_check": {"result": "This kind missed most of the marks that were set before it was compared with measurements. Only its levels passed. The figures are HSE06's, mostly for Si, Ge and GaN, and no gate oxide or silicon nitride was checked.", "levels": "Passed in HSE06 and DD-r²SCAN, and missed in the other two. 55 of 57 were found, and missed by 0.13 eV on average (10% of the gap), and by up to 0.67. DD-r²SCAN's missed by 0.13, HISS's by 0.18 and r²SCAN's by 0.28. Differences within a host missed by 0.14 eV, which is 90% of their mean size, though those over 0.2 eV had the right sign in 93% of pairs. The only three in oxides (Ga₂O₃ and ZnO) were all about 0.4 eV too shallow (34 to 71% of their depth). HSE06's gaps of GaN and AlN are 8% too narrow, and the other hybrids' 5 to 16% too wide. Oxides' gaps may be further off.", "relaxation_energies": "Missed. 20 were too large by 0.17 eV on average (53% of the measured mean), as an offset and not a factor, and the other hybrids' were larger still. In GaN about 0.07 eV of that comes from how the measured ones are defined. Changes within a host were good to 28%, and those over 0.1 eV had the right sign in 96% of pairs. Ten phonon energies were 37% too low, largely as they leave out the ions beyond the cell.", "light": "Missed. All 16 energies were too low, by 0.45 eV on average (17%; DD-r²SCAN's missed by 12% and HISS's by 11%) and by up to 1.3 in ZnO, though changes over 0.2 eV within a host all had the right sign. Ten widths in GaN were within 11% on average, but their order was unreliable.", "cross_sections": "Missed badly. 30 of 44 got a value. The 16 that release under three times their relaxation energy were off by a median factor of 10, and by up to 10⁵. The other 14 were off by a median factor of about 6,000, and by up to 10¹⁰ or more, nearly all too low, as were all 7 at attractive centres.", "barriers": "Missed. The cross-sections' own had a value for only 11, which missed by 0.02 eV on average, or as much as their size. Of the 16 classical barriers on the curves, 8 were under 0.1 eV, and the rest were 0.12 to 2.3 eV. So a high barrier or a small cross-section here doesn't show that the real capture is slow."}, "known_error": "A random sample, of 69 levels of 25 defects, was repeated in HSE06 in a cell about twice as large, at one k-point. In gaps over 2 eV the levels moved by 0.3% of the gap on average, the relaxation energies by 1.5% of their mean and the barriers by 5% of theirs. In narrower gaps those were 1.3%, 7% and 27%, the last mostly in a few cases. Cross-sections typically moved under twofold, but at worst by over 10⁵ (in Ge). By the later, fuller set of those repeats, about one in nine distances between the minima, and one in seven Huang–Rhys factors, moved by 10% or more. Searching 26 crossings in all coordinates changed their barriers by about 20% of their mean, and lowered 5 by over 0.1 eV. In a small cell, VASP's HSE06 repeated 172 sums of the two relaxation energies to 0.3% of their mean in the wider gaps, and to 0.5% in the narrower. In one more it ended in another electronic state, and was 55% higher. A barrier that rests on an extended curve is rough. Searching 61 defects again, with three times the random moves, found a lower state at 7 of their 183 stable charges (4%).", "definitions": "Q is the mass-weighted distance along the straight line from the higher charge's minimum (x = 0) to the lower's (x = 1). A charge's relaxation energy is its energy at the other's structure above its own minimum. Its phonon energy is from the cell's curvature along Q about that minimum, and its Huang–Rhys factor counts the phonons in its relaxation. A barrier on the curves is the least classical energy at which the two states meet, with the carrier at its band's edge. Tunnelling or a crossing off the line can make a real activation energy far lower, and a repulsive centre's field adds to it. Marcus's is (released − λ)²/4λ, for the mean relaxation energy λ, where the two are within twofold. A capture is inverted if it releases more than the final charge's relaxation energy. Light's energies are vertical ones, between the level and that band's edge. They're given where they lie in the gap and both charges keep the carrier on the defect, and don't show that it glows. A width is at half height, for a Gaussian. It takes one vibration along the line for all those in the cell, and so is narrower than they would give wherever soft and stiff ones both take part. A cross-section is for direct capture by many phonons alone, into one final structure, and is the coefficient over √(3kT/m), with the density-of-states mass. It leaves out capture through excited or hydrogen-like states, other vibrations, Auger capture and light, so a real one can be far larger. The carrier is taken to be in its band, though many oxides trap holes by themselves. A host's atom between the sites, with an empty site beside it, has sometimes just swung aside by about 1 Å, with its bonds whole. A small v is a vacancy.", "notes_with_values_in_HSE06_unless_they_name_another_method": ["In this host HSE06 traps a hole with no defect, about 0.11 eV from its band's edge. So a defect binds one only by as much as its level is deeper than that."], "band_gap_eV": {"HSE06": 5.72, "DD-r²SCAN": 6.58, "HISS": 6.58, "r²SCAN": 4.59}, "level_above_valence_band_eV": {"HSE06": 4.02, "DD-r²SCAN": 4.37, "HISS": 4.41, "r²SCAN": 3.36}, "distance_between_the_minima_u½Å": {"HSE06": 1.59, "DD-r²SCAN": 1.62, "HISS": 1.58, "r²SCAN": 1.57}, "longest_move_of_an_atom_Å": {"HSE06": 0.11, "DD-r²SCAN": 0.12, "HISS": 0.11, "r²SCAN": 0.11}, "part_of_each_relaxation_energy_from_ions_beyond_the_cell_eV": 0.28, "states": [{"charge": 0, "net_spin_μB": 0, "structure_in_HSE06": "One La lies on a 7-fold site of Hf, with 7 O at 2.24 to 2.45 Å. One Nb lies on a 7-fold site of Hf, with 7 O at 1.89 to 2.28 Å. Those two atoms are 3.36 Å apart.", "relaxation_energy_eV": {"HSE06": 0.95, "DD-r²SCAN": 0.99, "HISS": 1.04, "r²SCAN": 0.87}, "phonon_energy_meV": {"HSE06": 48, "DD-r²SCAN": 49, "HISS": 52, "r²SCAN": 46}, "Huang_Rhys_factor": {"HSE06": 17.0, "DD-r²SCAN": 18.0, "HISS": 18.0, "r²SCAN": 16.0}}, {"charge": -1, "net_spin_μB": 1, "structure_in_HSE06": "One La lies on a 7-fold site of Hf, with 7 O at 2.25 to 2.44 Å. One Nb lies on a 7-fold site of Hf, with 7 O at 1.97 to 2.27 Å. Those two atoms are 3.34 Å apart.", "relaxation_energy_eV": {"HSE06": 0.96, "DD-r²SCAN": 1.0, "HISS": 1.05, "r²SCAN": 0.85}, "phonon_energy_meV": {"HSE06": 47, "DD-r²SCAN": 47, "HISS": 50, "r²SCAN": 44}, "Huang_Rhys_factor": {"HSE06": 18.0, "DD-r²SCAN": 19.0, "HISS": 19.0, "r²SCAN": 16.0}}], "electron_capture": {"reaction": "La_Hf–Nb_Hf(0) + e⁻ → La_Hf–Nb_Hf(-1)", "centre": "neutral", "energy_released_eV": {"HSE06": 1.7, "DD-r²SCAN": 2.21, "HISS": 2.17, "r²SCAN": 1.23}, "barrier_rests_on_an_extended_curve_in": "DD-r²SCAN, HISS and r²SCAN", "barrier_on_the_curves_eV": {"r²SCAN": 0.04}, "Marcus's_barrier_eV": {"HSE06": 0.15, "DD-r²SCAN": 0.37, "HISS": 0.3, "r²SCAN": 0.04}, "emitted_light_eV": {"HSE06": 0.75, "DD-r²SCAN": 1.21, "HISS": 1.12, "r²SCAN": 0.37}, "its_width_at_0_K_eV": {"HSE06": 0.55, "DD-r²SCAN": 0.57, "HISS": 0.59}, "absorbed_light_that_frees_the_carrier_eV": {"HSE06": 2.66, "DD-r²SCAN": 3.2, "HISS": 3.2, "r²SCAN": 2.1}, "direct_multiphonon_cross_section_at_300_K_cm²": {"HSE06": 6.4e-16, "DD-r²SCAN": 7.5e-18, "HISS": 2.9e-17, "r²SCAN": 6.9e-15}, "its_range_among_the_hybrids_in_decades": 1.9, "in_HSE06": {"coupling_eV_per_u½Å": 0.049, "coupling_taken_at": "La_Hf–Nb_Hf(-1)", "Sommerfeld_factor_at_300_K": 1.0, "coefficient_at_300_K_cm³_per_s": 6e-09, "cross_section_cm²": {"150 K": 5.6e-16, "450 K": 9.1e-16}, "its_activation_energy_near_300_K_eV": 0.02}}, "hole_capture": {"reaction": "La_Hf–Nb_Hf(-1) + h⁺ → La_Hf–Nb_Hf(0)", "centre": "attractive", "energy_released_eV": {"HSE06": 4.02, "DD-r²SCAN": 4.37, "HISS": 4.41, "r²SCAN": 3.36}, "barrier_on_the_curves_eV": {"HSE06": "over 2.5", "DD-r²SCAN": "over 2.5", "HISS": "over 2.5"}, "Marcus's_barrier_eV": {"HSE06": 2.46, "DD-r²SCAN": "over 2.5", "HISS": "over 2.5", "r²SCAN": 1.81}, "emitted_light_eV": {"HSE06": 3.06, "DD-r²SCAN": 3.38, "HISS": 3.37, "r²SCAN": 2.49}, "its_width_at_0_K_eV": {"HSE06": 0.54, "DD-r²SCAN": 0.55, "HISS": 0.58, "r²SCAN": 0.52}, "absorbed_light_that_frees_the_carrier_eV": {"HSE06": 4.97, "DD-r²SCAN": 5.37, "HISS": 5.46, "r²SCAN": 4.21}, "doubts_on_the_cross_section": "In HSE06 the capture releases over three times its relaxation energy, where one vibration gives far too little, and other routes usually take over. An attractive centre often captures much faster through its hydrogen-like states.", "direct_multiphonon_cross_section_at_300_K_cm²": {"HSE06": "under 1e-24", "DD-r²SCAN": "under 1e-24", "HISS": "under 1e-24", "r²SCAN": "under 1e-24"}, "in_HSE06": {"coupling_eV_per_u½Å": 0.012, "coupling_taken_at": "La_Hf–Nb_Hf(0)", "Sommerfeld_factor_at_300_K": 15.0}}, "agreement_between_methods": {"the_level_lies": {"in the gap's upper half": "HSE06, DD-r²SCAN, HISS and r²SCAN"}, "the_lower_barrier_on_the_curves_is": {"the electron's": "HSE06, DD-r²SCAN, HISS and r²SCAN"}, "the_electron's_capture_is": {"inverted": "HSE06, DD-r²SCAN, HISS and r²SCAN"}, "the_hole's_capture_is": {"inverted": "HSE06, DD-r²SCAN, HISS and r²SCAN"}, "range_of_λ_among_the_hybrids_as_percent_of_its_mean": 9}, "atoms_in_HSE06": {"orbital_that_takes_the_carrier": "By Löwdin's projections at x = 0.5 and one k-point, which can make like atoms differ, it has 72% on Nb1 (mostly d) and 5% on O1 (mostly p), and 1% on the half of the atoms that is furthest from the defect.", "bonds_and_near_distances_that_change_most_Å_from_0_to_-1": ["Hf2–O1 2.140 → 2.013", "O1–Nb1 1.892 → 2.018", "O2–Nb1 1.942 → 2.035", "Hf4–O4 2.307 → 2.233", "Hf1–O6 2.391 → 2.323", "Hf3–O2 2.142 → 2.075"], "columns": "atom | place at x = 0, in Å from the defect's middle | move to x = 1, in Å | moments at x = 0 and 1, in μB | Bader charges likewise", "nearest_atoms": ["La1 | 1.20 -0.19 1.16 | 0.01 -0.01 -0.03 | 0.00 0.01 | 2.19 2.18", "Nb1 | -1.20 0.19 -1.16 | -0.04 -0.01 0.04 | 0.00 0.76 | 2.93 2.55", "O1 | 0.34 -0.90 -1.02 | 0.09 -0.05 0.01 | 0.00 0.03 | -1.25 -1.31", "O2 | -0.05 1.62 -1.78 | 0.02 0.04 -0.02 | 0.00 0.03 | -1.29 -1.33", "O3 | -0.74 0.81 0.64 | -0.05 -0.06 0.08 | 0.00 0.01 | -1.29 -1.31", "O4 | -1.87 -1.27 -2.47 | 0.02 -0.05 -0.05 | 0.00 0.02 | -1.37 -1.39", "O5 | -2.29 1.17 -2.71 | -0.03 0.01 -0.01 | 0.00 0.02 | -1.37 -1.39", "O6 | -2.89 1.24 -0.21 | -0.06 0.06 0.08 | 0.00 0.02 | -1.37 -1.38", "O7 | 0.07 -2.00 1.84 | 0.00 0.00 0.01 | 0.00 0.00 | -1.34 -1.35", "O8 | -2.28 -1.39 0.09 | -0.03 -0.03 0.01 | 0.00 0.01 | -1.39 -1.40", "O9 | 2.06 1.34 2.65 | 0.00 0.00 -0.01 | 0.00 0.00 | -1.40 -1.40", "O10 | 2.87 -1.47 -0.01 | 0.05 0.00 0.01 | 0.00 0.00 | -1.40 -1.40", "O11 | 2.47 1.39 -0.17 | 0.01 0.01 0.00 | 0.00 0.00 | -1.39 -1.40", "O12 | 2.47 -1.40 2.84 | 0.00 0.00 0.00 | 0.00 0.00 | -1.40 -1.40", "Hf1 | -1.68 2.36 1.53 | -0.01 -0.01 -0.01 | 0.00 0.01 | 2.77 2.76", "Hf2 | 1.71 -2.45 -1.56 | -0.02 0.03 0.01 | 0.00 0.01 | 2.77 2.75", "Hf3 | 1.74 2.78 -1.53 | -0.03 -0.01 -0.01 | 0.00 0.01 | 2.77 2.76", "Hf4 | -0.75 -2.88 -3.70 | -0.01 0.00 0.00 | 0.00 0.00 | 2.77 2.77"]}, "curves_in_HSE06": {"columns": "x | Q in u½Å | the cell's energy in eV above its own minimum, of La_Hf–Nb_Hf(0) | of La_Hf–Nb_Hf(-1). Brackets mark a point that the curve leaves out, as one charge's electrons are changing their state there or before it, and a dash one that wasn't obtained.", "points": ["-1.80 | -2.86 | 2.620 | –", "-1.35 | -2.14 | 1.416 | –", "-0.90 | -1.44 | 0.613 | (2.364)", "-0.45 | -0.72 | 0.148 | 1.416", "0.00 | 0.00 | 0.000 | 0.673", "0.25 | 0.40 | 0.043 | 0.378", "0.50 | 0.80 | 0.171 | 0.167", "0.75 | 1.19 | 0.380 | 0.042", "1.00 | 1.59 | 0.667 | 0.000", "1.46 | 2.32 | 1.393 | 0.139", "1.95 | 3.10 | 2.454 | 0.602", "2.45 | 3.89 | 3.826 | 1.405", "2.96 | 4.71 | 5.574 | 2.611"]}, "host_crystal": {"primitive_cell_Å": ["5.1136 0.0000 -0.0068", "0.0000 5.1816 0.0000", "-0.8647 0.0000 5.2237"], "supercell_matrix": [[-1, 2, -1], [1, 2, 1], [2, -1, -1]], "nearest_image_Å": 12.4, "means_over_directions_in_r²SCAN": {"optical_permittivity": 4.55, "static_permittivity": 17.6, "mean_longitudinal_optical_phonon_meV": 83}, "masses_of_one_band_and_valley_in_HSE06": {"electron": {"density_of_states": 1.6, "harmonic_mean": 1.3}, "hole": {"density_of_states": 3.1, "harmonic_mean": 2.7}}}, "run_times": ["HSE06 relaxation and search for lower electronic states in our DFT code, 3 runs (144 atoms): 31 to 44 s each on one H100.", "HSE06 in our DFT code: both charges' relaxations, the points of both curves, and the searches for lower electronic states (144 atoms): 274 s on one H100.", "HSE06 relaxation of the perfect supercell, and band edges in the primitive cell, in our DFT code (144 atoms): 19 s on one H200.", "HSE06 electron–phonon couplings with the band edges in our DFT code (144 atoms): 160 s on one H100.", "DD-r²SCAN in our DFT code: both charges' relaxations, the points of both curves, and the searches for lower electronic states (144 atoms): 323 s on one H100.", "DD-r²SCAN relaxation of the perfect supercell, and band edges in the primitive cell, in our DFT code (144 atoms): 17 s on one H200.", "HISS in our DFT code: both charges' relaxations, the points of both curves, and the searches for lower electronic states (144 atoms): 582 s on one H100.", "HISS relaxation of the perfect supercell, and band edges in the primitive cell, in our DFT code (144 atoms): 49 s on one H200.", "r²SCAN in our DFT code: both charges' relaxations, the points of both curves, and the searches for lower electronic states (144 atoms): 1,059 s on 32 vCPUs (Intel Xeon 6975P-C).", "r²SCAN relaxation of the perfect supercell, and band edges in the primitive cell, in our DFT code (144 atoms): 20 s on 32 vCPUs (AMD EPYC)."]}